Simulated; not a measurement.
{"material": "amorphous Ge₃₅Te₅₂S₁₃", "family": "selector and phase-change alloys", "design": {"base": "Te", "second": "Ge", "second_percent": 35, "third": "S", "third_percent": 13, "fourth": null, "fourth_percent": 0}, "nominal_atomic_percent": {"Ge": 35.0, "S": 13.0, "Te": 52.0}, "method": "One cell of this glass, which learned potentials quenched from the melt and DFT then relaxed. One cell's values scatter about the glass's. The melts were cooled under a load, which was chosen to bring six trial glasses near their measured densities. So fast a quench leaves more disorder than a real glass has, and the composition may really crystallise or unmix. VASP then calculated the cells in r²SCAN+rVV10 at one k-point, without spin. A cell counts as relaxed if no force is over 0.15 eV/Å. A learned potential proposes how the ions follow a strain or a field, and directions in which it slides are pinned. That can leave one cell's modulus a fifth too high. The moduli are Voigt's averages, an upper bound. Neighbours are counted within 0.4 Å of the sum of their covalent radii but not across four-membered rings, and their means are over the atoms. The mean bond length averages each kind of bond's median. The formation energy is from the elements' crystals and molecules, whose runs had their own cutoff and k-meshes, with no correction. The electrons' responses are plain r²SCAN's. The spectrum is of independent electrons on a finer mesh, with the empty bands raised by HSE06's shift. Tauc's line is fitted where α is 100,000 to 400,000 per cm. The index is at 1550 nm, from that spectrum alone. The index leaves out the defects' absorption, below the Tauc gap or under 0.25 eV in r²SCAN. A nearly gapless cell's index can be a fifth from the others'.", "check_against_measurements": {"summary": "Against measurements on chalcogenide films and glasses, this method's mean error, and its root-mean-square error in a change, were: density 3% low and 4% (32 cases, and 1 with no value); Young's modulus 14% low and 20% (32 cases); index 7% high and 11% (18 cases); dielectric constant κ 4% high and 24% (8 cases, and 2 with no value); Tauc gap 22% low and 29% (27 cases). Over amorphous materials of all sorts, they were 1% high and 2% for 50 bond lengths, and 1% high and 13% for 53 coordination numbers. Between like materials the Tauc gap did no better than predicting no change. There were too few cases to judge dielectric constant κ. No formation energy or thermal conductivity was compared.", "properties": {"density": {"bar": "met", "least_change_taken_as_resolved": "10%"}, "Young's modulus": {"bar": "missed, with an error in a change of 20%, against a bar of 13% and 44% for predicting no change", "least_change_taken_as_resolved": "22%"}, "refractive index": {"bar": "missed, with an error in a change of 11%, against a bar of 3.5% and 22% for predicting no change", "least_change_taken_as_resolved": "13%"}, "mean bond length": {"bar": "missed, with an error in a change of 2.7% among films, against a bar of 2% and 22% for predicting no change", "least_change_taken_as_resolved": "4%"}, "mean coordination number": {"bar": "missed, with an error in a change of 13% (15% among films), against a bar of 10% and 69% for predicting no change", "least_change_taken_as_resolved": "17%"}}, "failed": {"Tauc gap, between like materials": "an error in a change of 29%, against a bar of 9% and 24% for predicting no change"}}, "atoms_in_the_cell": {"Ge": 35, "S": 13, "Te": 52}, "density_g_per_cm3": 4.93, "youngs_modulus_gpa": 19.109, "mean_coordination": 2.76, "mean_bond_length_angstrom": 2.576, "formation_energy_ev_per_atom": -0.012, "bulk_modulus_gpa": 14.604, "shear_modulus_gpa": 7.453, "failures": [], "structure_from_the_learned_potential": {"cubic_cell_side_angstrom": 14.7, "positions_angstrom": {"Ge": [[1.44, 13.144, 12.923], [13.259, 14.116, 9.916], [7.254, 2.906, 4.067], [11.634, 1.086, 13.314], [3.676, 4.312, 3.01], [4.317, 2.532, 6.623], [8.154, 13.353, 12.074], [6.918, 14.694, 6.125], [4.263, 0.74, 13.397], [0.707, 1.12, 7.017], [6.907, 4.181, 8.744], [4.638, 12.03, 13.877], [4.647, 9.277, 7.216], [0.727, 6.226, 12.845], [4.365, 5.531, 12.322], [2.664, 7.775, 10.039], [1.226, 7.282, 1.709], [5.969, 2.955, 0.132], [12.833, 6.088, 0.617], [3.959, 8.316, 0.284], [7.802, 10.461, 5.734], [0.482, 10.32, 8.221], [13.724, 7.858, 10.012], [9.888, 9.165, 0.057], [10.069, 5.612, 9.422], [10.39, 9.218, 11.361], [10.547, 12.915, 4.603], [0.172, 14.135, 0.123], [1.878, 12.482, 5.363], [10.889, 14.236, 0.391], [10.418, 5.527, 5.391], [10.805, 3.18, 1.714], [0.407, 13.713, 3.773], [10.176, 8.945, 4.034], [6.246, 7.423, 10.181]], "S": [[2.534, 11.264, 13.534], [13.876, 7.995, 1.162], [2.388, 9.164, 1.754], [11.357, 9.932, 13.265], [6.273, 5.157, 10.869], [6.603, 10.372, 7.609], [1.514, 14.3, 1.919], [2.078, 6.071, 14.659], [0.449, 7.903, 8.282], [4.497, 13.924, 0.344], [13.43, 5.311, 13.259], [8.258, 1.797, 5.758], [4.511, 7.864, 11.767]], "Te": [[13.611, 11.629, 3.291], [14.264, 1.731, 9.299], [12.039, 7.172, 4.153], [7.386, 8.946, 13.89], [11.975, 9.608, 9.369], [8.959, 4.761, 3.274], [1.862, 5.01, 10.869], [11.695, 3.478, 6.329], [6.742, 5.429, 14.633], [3.134, 10.614, 8.875], [5.581, 12.5, 11.566], [13.953, 1.082, 4.812], [12.888, 12.462, 0.562], [4.632, 0.54, 4.983], [9.238, 3.186, 9.741], [10.284, 6.641, 0.539], [0.372, 8.696, 12.11], [9.628, 6.74, 11.751], [7.748, 12.852, 4.391], [4.531, 6.805, 8.022], [3.991, 9.095, 4.715], [12.993, 12.941, 7.589], [8.311, 10.736, 10.887], [10.973, 0.714, 2.719], [10.191, 3.214, 13.791], [10.197, 10.704, 2.107], [6.578, 1.652, 12.633], [8.591, 13.054, 0.038], [7.596, 8.354, 4.186], [9.398, 12.446, 8.758], [5.236, 6.447, 2.052], [4.214, 11.825, 4.364], [7.141, 1.448, 1.914], [2.114, 13.691, 7.678], [7.154, 14.372, 8.748], [9.125, 6.818, 7.291], [3.371, 2.787, 0.04], [2.602, 0.245, 11.497], [10.925, 14.541, 11.078], [5.193, 2.035, 9.027], [14.096, 1.721, 13.869], [10.411, 10.508, 6.151], [5.867, 10.462, 0.998], [12.777, 5.305, 9.838], [5.505, 4.526, 5.27], [10.776, 14.464, 6.858], [1.935, 3.465, 6.764], [13.521, 5.397, 7.145], [13.186, 4.169, 2.327], [14.398, 12.173, 11.284], [1.543, 5.829, 3.828], [0.538, 10.236, 5.498]]}}, "structure_relaxed_by_dft": {"cubic_cell_side_angstrom": 14.785, "positions_angstrom": {"Ge": [[1.583, 13.156, 12.884], [13.438, 14.172, 9.856], [7.394, 3.135, 4.169], [11.805, 0.863, 13.186], [3.679, 4.886, 2.879], [4.222, 2.65, 6.438], [8.565, 13.145, 12.059], [6.858, 0.147, 5.989], [4.194, 0.874, 13.729], [0.692, 1.165, 6.993], [6.976, 4.218, 8.71], [4.819, 12.253, 13.738], [4.582, 9.182, 7.362], [0.732, 6.332, 13.06], [4.584, 5.468, 12.475], [2.714, 7.821, 10.351], [1.157, 7.536, 1.777], [5.942, 3.14, 0.467], [12.913, 6.114, 0.693], [3.763, 8.558, 0.159], [7.275, 10.298, 5.394], [0.498, 10.377, 8.303], [13.823, 7.985, 10.195], [9.913, 9.051, 0.012], [10.18, 5.517, 9.52], [10.356, 9.168, 11.361], [10.496, 12.998, 4.626], [0.271, 14.008, 0.052], [1.913, 12.527, 5.336], [11.119, 14.169, 0.246], [10.524, 5.607, 5.687], [10.942, 3.145, 1.404], [0.342, 13.719, 3.778], [10.21, 8.845, 4.107], [6.305, 7.378, 10.213]], "S": [[2.854, 11.302, 13.13], [13.851, 8.087, 1.228], [2.251, 9.458, 1.713], [11.343, 9.867, 13.272], [6.395, 5.114, 10.923], [6.653, 9.924, 7.638], [1.45, 14.365, 1.929], [2.023, 6.191, 0.131], [0.521, 7.975, 8.505], [4.4, 13.917, 0.368], [13.519, 5.396, 13.387], [8.013, 2.095, 6.062], [4.682, 7.822, 11.957]], "Te": [[13.646, 11.629, 3.234], [14.491, 1.722, 9.353], [12.232, 7.296, 4.568], [7.427, 8.833, 13.85], [12.019, 9.671, 9.452], [9.471, 4.492, 3.497], [1.919, 5.127, 11.104], [11.942, 3.588, 6.603], [6.701, 5.646, 0.146], [3.141, 10.721, 8.916], [5.884, 13.102, 11.557], [13.98, 1.045, 4.821], [13.078, 12.299, 0.453], [4.55, 0.628, 4.839], [9.25, 3.104, 9.76], [10.346, 6.59, 0.757], [0.313, 8.801, 12.355], [9.474, 6.748, 11.765], [7.855, 13.473, 4.146], [4.301, 6.733, 8.254], [3.885, 9.121, 4.834], [13.025, 12.946, 7.557], [8.261, 10.686, 10.871], [11.313, 0.68, 2.461], [10.491, 3.031, 13.504], [9.949, 10.552, 2.122], [6.474, 1.868, 13.001], [8.787, 13.035, 14.775], [7.918, 7.668, 4.639], [9.215, 12.617, 8.661], [5.249, 7.077, 2.075], [4.352, 11.82, 4.558], [7.301, 1.59, 2.053], [2.096, 13.808, 7.617], [6.999, 14.474, 8.602], [9.136, 6.935, 7.53], [3.359, 2.703, 0.618], [2.721, 0.357, 11.668], [11.077, 14.364, 11.002], [5.096, 2.176, 8.853], [14.269, 1.457, 13.731], [9.992, 10.604, 6.058], [5.916, 10.543, 0.683], [12.951, 5.4, 10.099], [5.369, 4.729, 5.165], [10.801, 14.518, 6.932], [1.845, 3.551, 6.722], [13.725, 5.48, 7.428], [13.384, 4.073, 2.154], [14.613, 12.229, 11.225], [1.512, 6.15, 3.942], [0.547, 10.293, 5.54]]}}, "run_times": ["melt and quench on a learned NEP in LAMMPS, and an anneal on PET-MAD-S 1.6, 6 runs (100 atoms): 744 to 1,467 s each on 4 vCPUs (AMD EPYC, Intel Xeon).", "r²SCAN+rVV10 relaxation in VASP, 6 runs (100 atoms): 514 to 2,162 s each on 16 vCPUs (AMD EPYC, Intel Xeon).", "r²SCAN response to a field in VASP, 3 runs (100 atoms): 1,830 to 5,834 s each on 16 vCPUs (AMD EPYC, Intel Xeon).", "r²SCAN+rVV10 force constants in VASP, 2 runs (100 atoms): 549 to 939 s each on 16 vCPUs (AMD EPYC, Intel Xeon).", "r²SCAN+rVV10 elastic constants in VASP, 6 runs (100 atoms): 1,217 to 2,136 s each on 16 vCPUs (AMD EPYC, Intel Xeon).", "HSE06 levels in VASP, 4 runs (100 atoms): 213 to 440 s each on 16 vCPUs (AMD EPYC, Intel Xeon).", "r²SCAN optical spectrum in VASP, 4 runs (100 atoms): 920 to 1,282 s each on 16 vCPUs (AMD EPYC).", "r²SCAN response to a field in VASP, with no result: 215 s on 16 vCPUs (AMD EPYC)."]}